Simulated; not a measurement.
{"material": "amorphous Ba₀.₉Al₀.₁O₁.₀₅ on 3C-SiC", "family": "amorphous insulators on silicon, germanium and other cubic channels", "design": {"channel": "3C-SiC", "host": "Ba", "guest": "Al", "share": 0.1, "nitrogen": 0}, "what": "one periodic stack of amorphous Ba₀.₉Al₀.₁O₁.₀₅ and 3C-SiC(001), with two interfaces", "formula": "Al4Ba32C60O58Si70", "method": "A stack is periodic, with two abrupt interfaces on 3C-SiC(001), and has no native oxide, interlayer, hydrogen or fixed charge. Both of the channel's faces end in Si. The insulator has just enough extra anions to take the electrons of the faces' cut bonds. The insulator was melted and quenched between the faces by the learned potential PET-MAD, with every mass set to 25 u, under restraints that keep the channel whole, its back bonds free of anions, the anions apart and the film unpolarised. Then r²SCAN relaxed it for up to about eight steps at one k-point, with the channel's inner planes held, and lined up the two sides by the potentials at their atoms. The insulator's edges are medians over 6 cells of the glass alone, which PET-MAD quenched and r²SCAN relaxed. They are from PBE0 with 1/ε∞ of exact exchange, in one snapshot of PET-MAD's zero-point and 300 K vibrations. The channel's edges are HSE06's at r²SCAN's lattice, with the valence edge raised as spin–orbit coupling raises r²SCAN's. The code is our DFT code, but for the channel's lattice and spin–orbit shift and the glass's ε∞, which are VASP's.", "check_against_measurements": {"summary": "This method failed its check, against internal photoemission from one group on 12 channels and photoemission from seven groups on silicon. Between channels, a change in the insulator's conduction edge over the channel's valence edge was 0.68 eV off (root mean square), where 0.5 was allowed and predicting no change gives 0.70. A change of insulator was 0.69 eV off for electrons, against 0.64, and 0.87 for holes, against 0.92. Without silica, both were about twice as far off as predicting no change. Against internal photoemission, the conduction edges of insulators other than silica lay 0.5 eV too low on silicon, on average, and 0.5 eV too high on germanium. Barriers for holes were 0.7 eV too high on average, and Al₂O₃'s and HfO₂'s on silicon 0.9 to 2.3 eV too high. Nine of the alloy channels weren't compared, SiGe among them. The channel's gap, which the barrier for electrons subtracts, is unchecked, as are the density, the permittivity and the bonds.", "properties": {}}, "caveats": ["The potential feels no long-range field, and it sets where the ions near the interface end up, and so the interface's dipole. Melting eight pairs again in r²SCAN moved their mean barriers by up to 0.7 eV, and the standard errors leave that out.", "A stack has a gap if r²SCAN gives it over 0.3 eV at its one k-point. The others are averaged in, and the mean is unsound if they are the majority.", "By our own rule, a cell is partly crystallised if its cations' strongest Bragg peak is over half a perfect crystal's. Glassy ones have 0.15 to 0.4 of it, and some lie between.", "The hybrid's gaps of these glasses can miss those of real films by about 2 eV either way. Silica's is 9.9 eV against a measured 8.9 (Afanas'ev and Stesmans, 2000)."], "this_stack": {"electron_barrier_ev": 1.739, "hole_barrier_ev": 0.152, "r2scan_gap_at_one_k_point_ev": 1.948}, "mean_of_all_stacks": {"electron_barrier_ev": 1.633, "hole_barrier_ev": 0.257, "percent_with_a_gap": 100.0}, "partly_crystallised": false, "strongest_bragg_peak_of_the_cations": 0.278, "mean_atom_of_the_channel_faces": {"bonds_to_insulator_anions": 2.0, "bonds_to_insulator_cations": 0.0, "bonds_along_the_face": 0.0, "share_with_under_four_bonds": 0.0}, "largest_force_left_ev_angstrom": 0.149, "quench_ps": 13.8, "structure_from_learned_potential": {"lattice_angstrom": [[8.708, 4.354, 0.0], [-4.354, 8.708, 0.0], [0.0, 0.0, 36.749]], "sites_fractional": [["Si", 0.9693, 0.999, 0.3608], ["Si", 0.3345, 0.1048, 0.3605], ["Si", 0.195, 0.3987, 0.354], ["Si", 0.4789, 0.4924, 0.3514], ["Si", 0.4091, 0.8027, 0.3505], ["Si", 0.6857, 0.8949, 0.3508], ["Si", 0.6159, 0.2065, 0.3501], ["Si", 0.9046, 0.3032, 0.3541], ["Si", 0.7631, 0.596, 0.3611], ["Si", 0.1277, 0.7064, 0.3604], ["C", 0.2538, 0.2448, 0.3282], ["C", 0.3554, 0.957, 0.3259], ["C", 0.4473, 0.648, 0.3234], ["C", 0.5483, 0.3503, 0.3232], ["C", 0.6514, 0.0503, 0.3232], ["C", 0.7428, 0.7422, 0.3261], ["C", 0.8459, 0.4567, 0.3286], ["C", 0.9489, 0.1478, 0.3271], ["C", 0.0497, 0.8524, 0.3312], ["C", 0.1502, 0.5541, 0.327], ["Si", 0.102, 0.196, 0.2974], ["Si", 0.1983, 0.9041, 0.2979], ["Si", 0.296, 0.5999, 0.2951], ["Si", 0.3975, 0.2973, 0.2954], ["Si", 0.4999, 0.0019, 0.2946], ["Si", 0.5987, 0.6972, 0.2948], ["Si", 0.7012, 0.403, 0.2957], ["Si", 0.8032, 0.0997, 0.2951], ["Si", 0.9007, 0.7967, 0.298], ["Si", 0.9978, 0.5046, 0.2975], ["C", 0.15, 0.05, 0.2666], ["C", 0.45, 0.15, 0.2666], ["C", 0.35, 0.45, 0.2666], ["C", 0.65, 0.55, 0.2666], ["C", 0.55, 0.85, 0.2666], ["C", 0.85, 0.95, 0.2666], ["C", 0.75, 0.25, 0.2666], ["C", 0.05, 0.35, 0.2666], ["C", 0.95, 0.65, 0.2666], ["C", 0.25, 0.75, 0.2666], ["Si", 0.0, 0.0, 0.237], ["Si", 0.3, 0.1, 0.237], ["Si", 0.2, 0.4, 0.237], ["Si", 0.5, 0.5, 0.237], ["Si", 0.4, 0.8, 0.237], ["Si", 0.7, 0.9, 0.237], ["Si", 0.6, 0.2, 0.237], ["Si", 0.9, 0.3, 0.237], ["Si", 0.8, 0.6, 0.237], ["Si", 0.1, 0.7, 0.237], ["C", 0.25, 0.25, 0.2073], ["C", 0.35, 0.95, 0.2073], ["C", 0.45, 0.65, 0.2073], ["C", 0.55, 0.35, 0.2073], ["C", 0.65, 0.05, 0.2073], ["C", 0.75, 0.75, 0.2073], ["C", 0.85, 0.45, 0.2073], ["C", 0.95, 0.15, 0.2073], ["C", 0.05, 0.85, 0.2073], ["C", 0.15, 0.55, 0.2073], ["Si", 0.1, 0.2, 0.1777], ["Si", 0.2, 0.9, 0.1777], ["Si", 0.3, 0.6, 0.1777], ["Si", 0.4, 0.3, 0.1777], ["Si", 0.5, 1.0, 0.1777], ["Si", 0.6, 0.7, 0.1777], ["Si", 0.7, 0.4, 0.1777], ["Si", 0.8, 0.1, 0.1777], ["Si", 0.9, 0.8, 0.1777], ["Si", 1.0, 0.5, 0.1777], ["C", 0.15, 0.05, 0.1481], ["C", 0.45, 0.15, 0.1481], ["C", 0.35, 0.45, 0.1481], ["C", 0.65, 0.55, 0.1481], ["C", 0.55, 0.85, 0.1481], ["C", 0.85, 0.95, 0.1481], ["C", 0.75, 0.25, 0.1481], ["C", 0.05, 0.35, 0.1481], ["C", 0.95, 0.65, 0.1481], ["C", 0.25, 0.75, 0.1481], ["Si", 0.0, 0.0, 0.1185], ["Si", 0.3, 0.1, 0.1185], ["Si", 0.2, 0.4, 0.1185], ["Si", 0.5, 0.5, 0.1185], ["Si", 0.4, 0.8, 0.1185], ["Si", 0.7, 0.9, 0.1185], ["Si", 0.6, 0.2, 0.1185], ["Si", 0.9, 0.3, 0.1185], ["Si", 0.8, 0.6, 0.1185], ["Si", 0.1, 0.7, 0.1185], ["C", 0.25, 0.25, 0.0889], ["C", 0.35, 0.95, 0.0889], ["C", 0.45, 0.65, 0.0889], ["C", 0.55, 0.35, 0.0889], ["C", 0.65, 0.05, 0.0889], ["C", 0.75, 0.75, 0.0889], ["C", 0.85, 0.45, 0.0889], ["C", 0.95, 0.15, 0.0889], ["C", 0.05, 0.85, 0.0889], ["C", 0.15, 0.55, 0.0889], ["Si", 0.104, 0.203, 0.0583], ["Si", 0.2004, 0.9033, 0.0601], ["Si", 0.2978, 0.6028, 0.0608], ["Si", 0.3967, 0.3003, 0.0574], ["Si", 0.5028, 0.002, 0.0571], ["Si", 0.6022, 0.6991, 0.0606], ["Si", 0.6995, 0.3977, 0.0601], ["Si", 0.7955, 0.0985, 0.0581], ["Si", 0.8974, 0.801, 0.0598], ["Si", 0.0023, 0.4997, 0.0598], ["C", 0.1533, 0.051, 0.0284], ["C", 0.4484, 0.1523, 0.0233], ["C", 0.345, 0.459, 0.0303], ["C", 0.6515, 0.5487, 0.0317], ["C", 0.5559, 0.8439, 0.0295], ["C", 0.8435, 0.9466, 0.0272], ["C", 0.7466, 0.2508, 0.0282], ["C", 0.0564, 0.3547, 0.0274], ["C", 0.9499, 0.6504, 0.0315], ["C", 0.2482, 0.7533, 0.0313], ["Si", 0.9992, 0.0034, 0.0023], ["Si", 0.2989, 0.0745, 0.9935], ["Si", 0.1992, 0.4382, 0.9965], ["Si", 0.4958, 0.5139, 0.004], ["Si", 0.4033, 0.7895, 0.0037], ["Si", 0.7022, 0.8628, 0.9955], ["Si", 0.5961, 0.2317, 0.9942], ["Si", 0.9021, 0.2988, 0.0019], ["Si", 0.8065, 0.5826, 0.0035], ["Si", 0.0929, 0.7179, 0.0032], ["O", 0.8916, 0.2322, 0.4783], ["O", 0.1916, 0.1367, 0.8155], ["Ba", 0.0306, 0.0956, 0.5563], ["O", 0.7646, 0.7135, 0.9789], ["O", 0.9264, 0.2216, 0.7829], ["Ba", 0.0397, 0.5491, 0.572], ["O", 0.4503, 0.6517, 0.9802], ["O", 0.5178, 0.7791, 0.5786], ["O", 0.4701, 0.5823, 0.6713], ["O", 0.0364, 0.1387, 0.6259], ["Ba", 0.3135, 0.2367, 0.6133], ["O", 0.7023, 0.1691, 0.8779], ["O", 0.1758, 0.2052, 0.7419], ["O", 0.7409, 0.3136, 0.6954], ["O", 0.3763, 0.2331, 0.8735], ["Ba", 0.6893, 0.237, 0.813], ["Ba", 0.3586, 0.3738, 0.5244], ["Al", 0.0757, 0.1242, 0.7773], ["Ba", 0.1807, 0.6024, 0.4578], ["O", 0.8659, 0.548, 0.4947], ["O", 0.5446, 0.3872, 0.9788], ["O", 0.813, 0.9408, 0.3761], ["O", 0.6183, 0.6083, 0.7526], ["O", 0.2135, 0.4251, 0.8354], ["Ba", 0.8274, 0.3064, 0.6303], ["O", 0.1625, 0.8772, 0.4759], ["Ba", 0.8324, 0.6321, 0.6956], ["O", 0.4904, 0.1624, 0.3765], ["O", 0.3587, 0.9489, 0.6617], ["O", 0.8964, 0.3308, 0.5498], ["O", 0.0661, 0.7925, 0.6944], ["Ba", 0.0832, 0.4335, 0.7745], ["Al", 0.3065, 0.2707, 0.8296], ["O", 0.3609, 0.9203, 0.979], ["O", 0.8643, 0.58, 0.6255], ["O", 0.4246, 0.6463, 0.4789], ["Ba", 0.8298, 0.0411, 0.9194], ["Ba", 0.6969, 0.1428, 0.4425], ["O", 0.5516, 0.2974, 0.481], ["Ba", 0.3705, 0.0296, 0.7715], ["Ba", 0.461, 0.0341, 0.9142], ["O", 0.3002, 0.1286, 0.552], ["Ba", 0.57, 0.9758, 0.622], ["O", 0.807, 0.6417, 0.4006], ["O", 0.7556, 0.2532, 0.3748], ["O", 0.0125, 0.0413, 0.4009], ["Ba", 0.6375, 0.5208, 0.4538], ["Al", 0.9364, 0.3809, 0.5036], ["Ba", 0.1583, 0.3075, 0.9048], ["O", 0.4317, 0.299, 0.7952], ["Ba", 0.2509, 0.7081, 0.6438], ["Ba", 0.4989, 0.7931, 0.7123], ["O", 0.2692, 0.7674, 0.7555], ["O", 0.6094, 0.5306, 0.3765], ["O", 0.9729, 0.6661, 0.7596], ["O", 0.6221, 0.9987, 0.7698], ["Ba", 0.4242, 0.5697, 0.8081], ["O", 0.8526, 0.4416, 0.9791], ["O", 0.2841, 0.757, 0.3768], ["Ba", 0.3045, 0.855, 0.5413], ["O", 0.3399, 0.4477, 0.3761], ["O", 0.0455, 0.8602, 0.9795], ["O", 0.5776, 0.2659, 0.5998], ["O", 0.2552, 0.121, 0.9533], ["O", 0.6372, 0.5293, 0.842], ["O", 0.2846, 0.477, 0.5909], ["O", 0.639, 0.1792, 0.9546], ["O", 0.5469, 0.8497, 0.3749], ["Ba", 0.7622, 0.716, 0.799], ["O", 0.721, 0.881, 0.6762], ["Ba", 0.4206, 0.8738, 0.4451], ["Ba", 0.5594, 0.5462, 0.6094], ["O", 0.2575, 0.3789, 0.9599], ["O", 0.1187, 0.7989, 0.5843], ["O", 0.9512, 0.1517, 0.9788], ["O", 0.6668, 0.911, 0.4727], ["Ba", 0.5257, 0.4, 0.7185], ["O", 0.1201, 0.3939, 0.4988], ["O", 0.0634, 0.6662, 0.3981], ["O", 0.0508, 0.3491, 0.3764], ["Ba", 0.9098, 0.8231, 0.441], ["O", 0.6571, 0.9222, 0.9571], ["O", 0.1337, 0.5854, 0.979], ["Al", 0.0937, 0.7911, 0.7434], ["Ba", 0.9127, 0.8633, 0.624], ["Ba", 0.5951, 0.3916, 0.901], ["O", 0.0421, 0.9598, 0.7588], ["Ba", 0.1454, 0.0525, 0.6858], ["O", 0.7901, 0.9718, 0.5686], ["Ba", 0.7966, 0.0714, 0.725], ["Ba", 0.7068, 0.7746, 0.5305], ["O", 0.2781, 0.0603, 0.3988], ["Ba", 0.6713, 0.185, 0.5387], ["Ba", 0.1346, 0.1428, 0.4536]]}, "structure_after_r2scan": {"lattice_angstrom": [[8.708, 4.354, 0.0], [-4.354, 8.708, 0.0], [0.0, 0.0, 36.749]], "sites_fractional": [["Si", 0.9718, 0.9986, 0.3603], ["Si", 0.3353, 0.1021, 0.3607], ["Si", 0.1958, 0.3979, 0.3541], ["Si", 0.4804, 0.4926, 0.3516], ["Si", 0.41, 0.8026, 0.3504], ["Si", 0.6867, 0.895, 0.3508], ["Si", 0.6158, 0.2066, 0.3506], ["Si", 0.9045, 0.3023, 0.3543], ["Si", 0.7646, 0.5954, 0.3612], ["Si", 0.1283, 0.7044, 0.3611], ["C", 0.2539, 0.2436, 0.3283], ["C", 0.3562, 0.9563, 0.3256], ["C", 0.448, 0.6476, 0.3234], ["C", 0.549, 0.3504, 0.3234], ["C", 0.6516, 0.0507, 0.3233], ["C", 0.7432, 0.7421, 0.3261], ["C", 0.8459, 0.456, 0.3286], ["C", 0.9489, 0.1477, 0.3269], ["C", 0.0502, 0.8508, 0.3312], ["C", 0.1504, 0.5534, 0.3271], ["Si", 0.1021, 0.196, 0.2976], ["Si", 0.1987, 0.9034, 0.2981], ["Si", 0.2962, 0.6, 0.2954], ["Si", 0.398, 0.297, 0.2958], ["Si", 0.5003, 0.0022, 0.2948], ["Si", 0.5991, 0.6969, 0.295], ["Si", 0.7013, 0.4031, 0.2959], ["Si", 0.8031, 0.0996, 0.2953], ["Si", 0.901, 0.7966, 0.2983], ["Si", 0.998, 0.5043, 0.2978], ["C", 0.15, 0.05, 0.2666], ["C", 0.45, 0.15, 0.2666], ["C", 0.35, 0.45, 0.2666], ["C", 0.65, 0.55, 0.2666], ["C", 0.55, 0.85, 0.2666], ["C", 0.85, 0.95, 0.2666], ["C", 0.75, 0.25, 0.2666], ["C", 0.05, 0.35, 0.2666], ["C", 0.95, 0.65, 0.2666], ["C", 0.25, 0.75, 0.2666], ["Si", 0.0, 0.0, 0.237], ["Si", 0.3, 0.1, 0.237], ["Si", 0.2, 0.4, 0.237], ["Si", 0.5, 0.5, 0.237], ["Si", 0.4, 0.8, 0.237], ["Si", 0.7, 0.9, 0.237], ["Si", 0.6, 0.2, 0.237], ["Si", 0.9, 0.3, 0.237], ["Si", 0.8, 0.6, 0.237], ["Si", 0.1, 0.7, 0.237], ["C", 0.25, 0.25, 0.2073], ["C", 0.35, 0.95, 0.2073], ["C", 0.45, 0.65, 0.2073], ["C", 0.55, 0.35, 0.2073], ["C", 0.65, 0.05, 0.2073], ["C", 0.75, 0.75, 0.2073], ["C", 0.85, 0.45, 0.2073], ["C", 0.95, 0.15, 0.2073], ["C", 0.05, 0.85, 0.2073], ["C", 0.15, 0.55, 0.2073], ["Si", 0.1, 0.2, 0.1777], ["Si", 0.2, 0.9, 0.1777], ["Si", 0.3, 0.6, 0.1777], ["Si", 0.4, 0.3, 0.1777], ["Si", 0.5, 1.0, 0.1777], ["Si", 0.6, 0.7, 0.1777], ["Si", 0.7, 0.4, 0.1777], ["Si", 0.8, 0.1, 0.1777], ["Si", 0.9, 0.8, 0.1777], ["Si", 1.0, 0.5, 0.1777], ["C", 0.15, 0.05, 0.1481], ["C", 0.45, 0.15, 0.1481], ["C", 0.35, 0.45, 0.1481], ["C", 0.65, 0.55, 0.1481], ["C", 0.55, 0.85, 0.1481], ["C", 0.85, 0.95, 0.1481], ["C", 0.75, 0.25, 0.1481], ["C", 0.05, 0.35, 0.1481], ["C", 0.95, 0.65, 0.1481], ["C", 0.25, 0.75, 0.1481], ["Si", 0.0, 0.0, 0.1185], ["Si", 0.3, 0.1, 0.1185], ["Si", 0.2, 0.4, 0.1185], ["Si", 0.5, 0.5, 0.1185], ["Si", 0.4, 0.8, 0.1185], ["Si", 0.7, 0.9, 0.1185], ["Si", 0.6, 0.2, 0.1185], ["Si", 0.9, 0.3, 0.1185], ["Si", 0.8, 0.6, 0.1185], ["Si", 0.1, 0.7, 0.1185], ["C", 0.25, 0.25, 0.0889], ["C", 0.35, 0.95, 0.0889], ["C", 0.45, 0.65, 0.0889], ["C", 0.55, 0.35, 0.0889], ["C", 0.65, 0.05, 0.0889], ["C", 0.75, 0.75, 0.0889], ["C", 0.85, 0.45, 0.0889], ["C", 0.95, 0.15, 0.0889], ["C", 0.05, 0.85, 0.0889], ["C", 0.15, 0.55, 0.0889], ["Si", 0.1039, 0.2027, 0.0582], ["Si", 0.201, 0.9028, 0.0599], ["Si", 0.2979, 0.6013, 0.0605], ["Si", 0.3971, 0.2996, 0.057], ["Si", 0.5025, 0.0015, 0.0569], ["Si", 0.6025, 0.698, 0.0605], ["Si", 0.6993, 0.3971, 0.0598], ["Si", 0.7955, 0.0984, 0.058], ["Si", 0.8975, 0.8003, 0.0596], ["Si", 0.0025, 0.4994, 0.0597], ["C", 0.154, 0.0507, 0.0287], ["C", 0.4488, 0.1512, 0.0233], ["C", 0.3448, 0.4574, 0.03], ["C", 0.6512, 0.5477, 0.0316], ["C", 0.5559, 0.8427, 0.03], ["C", 0.8438, 0.9461, 0.0276], ["C", 0.7466, 0.2502, 0.0283], ["C", 0.0556, 0.3542, 0.0279], ["C", 0.9502, 0.6498, 0.0317], ["C", 0.2484, 0.7521, 0.0317], ["Si", 0.0004, 0.0021, 0.003], ["Si", 0.2991, 0.074, 0.9934], ["Si", 0.1974, 0.4352, 0.9963], ["Si", 0.4958, 0.5113, 0.0035], ["Si", 0.4038, 0.7875, 0.0041], ["Si", 0.702, 0.8616, 0.9962], ["Si", 0.5972, 0.2289, 0.9938], ["Si", 0.9019, 0.2984, 0.0021], ["Si", 0.8067, 0.5824, 0.0036], ["Si", 0.0938, 0.7158, 0.0034], ["O", 0.8953, 0.2027, 0.4786], ["O", 0.2423, 0.0867, 0.8157], ["Ba", 0.054, 0.0721, 0.5514], ["O", 0.7658, 0.7136, 0.9793], ["O", 0.9748, 0.1719, 0.7823], ["Ba", 0.0594, 0.5022, 0.5748], ["O", 0.4502, 0.6505, 0.9805], ["O", 0.547, 0.7427, 0.5802], ["O", 0.509, 0.5271, 0.6699], ["O", 0.0706, 0.0891, 0.6244], ["Ba", 0.3425, 0.1945, 0.6127], ["O", 0.7561, 0.1689, 0.8787], ["O", 0.2287, 0.1676, 0.7421], ["O", 0.756, 0.2171, 0.695], ["O", 0.4054, 0.2109, 0.875], ["Ba", 0.738, 0.1813, 0.812], ["Ba", 0.3693, 0.3582, 0.5235], ["Al", 0.1286, 0.0824, 0.7768], ["Ba", 0.1519, 0.5866, 0.4632], ["O", 0.8735, 0.5207, 0.4951], ["O", 0.5443, 0.3838, 0.9786], ["O", 0.815, 0.9409, 0.3756], ["O", 0.6594, 0.5513, 0.751], ["O", 0.2499, 0.3826, 0.8312], ["Ba", 0.8551, 0.2488, 0.6317], ["O", 0.1593, 0.8703, 0.4767], ["Ba", 0.8757, 0.5956, 0.6951], ["O", 0.4893, 0.1633, 0.3765], ["O", 0.402, 0.9055, 0.6641], ["O", 0.8986, 0.2982, 0.5505], ["O", 0.1169, 0.7474, 0.6938], ["Ba", 0.1186, 0.3944, 0.7717], ["Al", 0.3481, 0.2297, 0.829], ["O", 0.361, 0.9187, 0.98], ["O", 0.8896, 0.5217, 0.6274], ["O", 0.4055, 0.6197, 0.4805], ["Ba", 0.8455, 0.0243, 0.9218], ["Ba", 0.6922, 0.1274, 0.4429], ["O", 0.5682, 0.2896, 0.4819], ["Ba", 0.4197, 0.9773, 0.7722], ["Ba", 0.4659, 0.0133, 0.9162], ["O", 0.327, 0.1, 0.5498], ["Ba", 0.611, 0.9378, 0.6259], ["O", 0.8125, 0.6381, 0.4005], ["O", 0.756, 0.2528, 0.3752], ["O", 0.0168, 0.0396, 0.4001], ["Ba", 0.6399, 0.5143, 0.4548], ["Al", 0.9358, 0.3509, 0.5047], ["Ba", 0.1784, 0.2904, 0.9014], ["O", 0.4836, 0.2473, 0.7971], ["Ba", 0.2937, 0.6617, 0.6405], ["Ba", 0.5327, 0.7314, 0.711], ["O", 0.3148, 0.7126, 0.7564], ["O", 0.6102, 0.5323, 0.3767], ["O", 0.0139, 0.6309, 0.7589], ["O", 0.6727, 0.9283, 0.7779], ["Ba", 0.4602, 0.5301, 0.8037], ["O", 0.8528, 0.4414, 0.9797], ["O", 0.2848, 0.7563, 0.3762], ["Ba", 0.3322, 0.8221, 0.5418], ["O", 0.3409, 0.4468, 0.3758], ["O", 0.0463, 0.8588, 0.9802], ["O", 0.6064, 0.2161, 0.6027], ["O", 0.2558, 0.1141, 0.9527], ["O", 0.6577, 0.5332, 0.8447], ["O", 0.3109, 0.4356, 0.5917], ["O", 0.6421, 0.1735, 0.9548], ["O", 0.5479, 0.8497, 0.3748], ["Ba", 0.7938, 0.6852, 0.798], ["O", 0.7646, 0.828, 0.6773], ["Ba", 0.4083, 0.8474, 0.4455], ["Ba", 0.6052, 0.5003, 0.6088], ["O", 0.2488, 0.3706, 0.9599], ["O", 0.15, 0.7497, 0.5838], ["O", 0.9521, 0.1501, 0.9801], ["O", 0.6607, 0.889, 0.4736], ["Ba", 0.558, 0.3406, 0.7177], ["O", 0.1212, 0.3624, 0.5012], ["O", 0.0691, 0.6635, 0.3994], ["O", 0.051, 0.3484, 0.3761], ["Ba", 0.9125, 0.8276, 0.4394], ["O", 0.6565, 0.9193, 0.9578], ["O", 0.1355, 0.5843, 0.9793], ["Al", 0.142, 0.7459, 0.7429], ["Ba", 0.9566, 0.8374, 0.6224], ["Ba", 0.6195, 0.3763, 0.8986], ["O", 0.1031, 0.9189, 0.7569], ["Ba", 0.1883, 0.0086, 0.6865], ["O", 0.8233, 0.9423, 0.5682], ["Ba", 0.8389, 0.004, 0.7277], ["Ba", 0.7294, 0.7522, 0.5306], ["O", 0.2821, 0.0519, 0.3988], ["Ba", 0.678, 0.1467, 0.5394], ["Ba", 0.1418, 0.1333, 0.4537]]}, "definitions": "The barrier for holes is the channel's valence edge less the insulator's, and that for electrons is the insulator's conduction edge less the channel's. By our own rule, the glass's valence edge passes over one filled level for every 20 anions, which in oxides usually puts it 0.2 to 0.7 eV under the highest, and with nitrogen can put it further. Its conduction edge passes over up to as many empty levels that are spread over fewer than ten atoms.", "run_times": ["r²SCAN and HSE06 on the channel's crystal in our DFT code (8 atoms): 9 s on 16 vCPUs (AMD EPYC).", "melt, quench and vibrations of the glass with PET-MAD, 6 runs (90 atoms): 2,175 to 2,946 s each on 4 vCPUs (AMD EPYC).", "r²SCAN relaxation of the glass in our DFT code, 6 runs (90 atoms): 245 to 1,020 s each on 16 vCPUs (AMD EPYC, Intel Xeon).", "levels of the glass in our DFT code, once with HSE06 and twice with dielectric-dependent PBE0, 6 runs (90 atoms): 290 to 783 s each on 16 vCPUs (AMD EPYC, Intel Xeon).", "melt and quench of the insulator on the channel with PET-MAD, 10 runs (224 atoms): 1,089 to 1,549 s each on 16 vCPUs (AMD EPYC).", "r²SCAN relaxation of the stack in our DFT code, 10 runs (224 atoms): 145 to 500 s each on 16 vCPUs (AMD EPYC, Intel Xeon)."]}